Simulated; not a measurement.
{"formula": "Mn3Ir4Ga", "space_group": "Pmmm", "property": "plasma frequency and Fermi velocity", "method": {"name": "r²SCAN", "program": "The DFT code and BoltzTraP2 26.3.1", "known_error": "In our tests on 28 metals, its plasma frequencies missed the measured ones by 13% in the median and were mostly too high, most of all in the magnets Fe and FeSn, at 1.7 and 2.6 times the measured."}, "notes": ["BoltzTraP2 interpolated the bands from 7788 irreducible k-points. The sums over the Fermi surface are at 300 K, without spin–orbit coupling. The plasma frequency is Drude's, unscreened. All electrons are taken to have one mean free path λ, which isn't calculated. Correlations that make electrons heavier are left out.", "These are the figures of the magnetic order that is given, and can change much with that order.", "The remaining notes are on the crystal's structure and ground state.", "r²SCAN can give a metal moments that are too large, or that the real one lacks, and can choose the wrong order.", "r²SCAN's large moments on Mn made several metals' volumes over 5% too large in our tests."], "caution": "The crystal's structure or ground state is in some doubt; see the notes after the results.", "values": {"plasma_frequency_eV": 3.25, "rms_fermi_velocity_1e5_m_per_s": 3.34, "resistivity_times_mean_free_path_1e-16_ohm_m2": 19.3, "lowest_plasma_frequency_eV": 0.4, "highest_plasma_frequency_eV": 4.36, "resistivity_times_mean_free_path_along_best_axis_1e-16_ohm_m2": 10.7, "resistivity_times_mean_free_path_along_worst_axis_1e-16_ohm_m2": 772}, "structure": {"cell": {"a": 3.059, "b": 4.262, "c": 8.533}, "sites": [["Mn", "1a", 0, 0, 0], ["Mn", "2r", 0, 0.5, 0.248], ["Ir", "1f", 0.5, 0.5, 0], ["Ir", "1h", 0.5, 0.5, 0.5], ["Ir", "2s", 0.5, 0, 0.2549], ["Ga", "1c", 0, 0, 0.5]], "relaxed_in": "r²SCAN", "starting_structure": "a calculated one from the Alexandria database"}, "ground_state": {"method": "r²SCAN", "program": "dft", "energy_above_hull_meV_per_atom": 40, "magnetic_order": "antiferromagnetic"}, "notes_on_the_results": {"notes": ["The plasma frequency is 4.36 eV along a, 3.54 along b and 0.40 along c, with a root mean square of 3.25. On their own k-mesh, these sums have 0.51 states per eV and atom at the Fermi level.", "The resistivity times λ is 10.7 × 10⁻¹⁶ Ω m² along a, 16.4 along b and 772 along c, with a harmonic mean of 19.3.", "The remaining notes are on the crystal's structure and ground state.", "The crystal's relaxation moved far from the starting structure."]}, "run_times": {"this_property": ["r²SCAN single point with band energies, 40 runs (16 atoms, 384 k-points, spin-polarised): from 32 s (bands at 80 k-points) to 88 s (bands at 320 k-points) on 16 vCPUs (AMD EPYC), summing to 41 min.", "BoltzTraP2, band interpolation and Boltzmann transport, 5 runs (16 atoms, 18 bands): from 7 s (80 irreducible k-points) to 63 s (2,960 irreducible k-points) on 4 vCPUs (AMD EPYC), summing to 99 s.", "BoltzTraP2, band interpolation and Boltzmann transport (16 atoms, 18 bands, 7,788 irreducible k-points): 7.0 min on 32 vCPUs (AMD EPYC).", "Together these used 15 vCPU-hours."]}}